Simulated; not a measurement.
{"formula": "ScCo0.5Pt0.5Si", "space_group": "Pnma", "property": "random alloy", "of": {"alloy": "ScCo1-xPtxSi", "x": 0.5}, "method": {"name": "r²SCAN on a special quasirandom cell of 48 atoms, at 0 K and without the entropy of mixing", "program": "The DFT code, and icet 4.0 for the arrangement", "known_error": "We have no test on such alloys, and in our tests on eight alloys of two metals, the mixing energy missed the measured or fitted one by 17 meV per atom on average, and by 48 in Cu–Au."}, "notes": ["The cell's spins were started in the antiferromagnetic order that was found for ScCoSi. No other start was tried, so a lower state may exist, and a real alloy's spins may be disordered. The mixing energy is taken from each end member's own lowest state, which for ScPtSi has no moments.", "In our tests on metals, r²SCAN made strong magnets' moments 14% too large on average, and gave moments to many that have no magnetic order, which can also shift a mixing energy.", "The distances are means over each shared site's 4 nearest atoms.", "r²SCAN puts the magnetic metals Cr, Fe and Co too low in energy beside many of their compounds, so one that has been made can seem unstable, most of all where that element is among its competing phases. In our tests, the formation energies of CoSb, Co₂P, Zr₂Co, HfCo₂, FeGe, FeSi and Cr₃Si lay about 0.1 to 0.2 eV per atom above measured ones, but those of Pt's alloys with Cr or Fe (CrPt₃, FePt, FePt₃ and Fe₃Pt) lay about as far below."], "structure": {"cell": {"a": 6.496, "b": 4.024, "c": 7.143}, "sites": [["Sc", "4c", -0.001, 0.25, 0.1939], [{"Co": 0.5, "Pt": 0.5}, "4c", 0.3365, 0.25, 0.9322], ["Si", "4c", 0.209, 0.25, 0.6093]], "relaxed_in": "r²SCAN", "starting_structure": "one between the relaxed ScCoSi and ScPtSi, both begun in the structure of ScCoSi, which is a calculated one from the Materials Project"}, "values": {"mixing_energy_meV_per_atom": 20.2, "interaction_parameter_eV_per_shared_site": 0.242, "formation_energy_eV_per_atom": -1.008, "net_spin_moment_μB_per_atom": null, "mean_sizes_of_spin_moments_in_atomic_spheres_μB": {"Co": 0.89}, "density_g_per_cm3": 7.12, "volume_Å3_per_atom": 15.56, "volume_above_vegards_law_percent": 0.3, "mean_nearest_neighbour_distances_Å": {"Co–Si": 2.36, "Pt–Si": 2.48}}, "ground_state": {"method": "r²SCAN", "program": "dft", "energy_above_hull_meV_per_atom": 20}, "notes_on_the_results": {"notes": ["The mixing energy takes the end members on the cell's own k-points, and would be 20.4 meV per atom with them on their usual meshes. In our tests on small cells of metals, the k-points left errors of up to 4 meV per atom in the mixing energy.", "The structure is the supercell's average, in ScCoSi's symmetry, and the atoms lie up to 0.20 Å from its sites. A learned potential took the relaxation's first steps, and DFT finished it.", "The formation energy is relative to hcp Sc (ferromagnetic in r²SCAN, unlike the real metal; the moments lower that metal by about 40 meV per Sc atom), fcc Pt, ferromagnetic fcc Co (lower in r²SCAN than its usual form) and diamond Si.", "The cell's net moment of 0.03 μB per atom doesn't count as a value, since it may depend on this one arrangement, and on how its spins were started."]}, "run_times": {"this_property": ["r²SCAN single point, 15 runs: from 6 s (12 atoms, 180 k-points, light settings) to 3.2 min (24 atoms, 96 k-points, spin-polarised, light settings) on 4 vCPUs, summing to 14 min.", "r²SCAN single point, 5 runs: from 7 s (12 atoms, 560 k-points) to 61 s (24 atoms, 280 k-points, spin-polarised) on 16 vCPUs, summing to 2.5 min.", "r²SCAN relaxation, 2 runs (12 atoms, 224 k-points, spin-polarised, 5 steps): 49 to 94 s each on 4 vCPUs.", "r²SCAN relaxation, 3 runs (spin-polarised, 5 steps): from 4 s to 5 s (both of those: 12 atoms, 224 k-points) on one H100 GPU, summing to 13 s.", "r²SCAN single point with band energies (24 atoms, 280 k-points, bands at 208 k-points, spin-polarised): 87 s on 16 vCPUs (Intel Xeon).", "The learned potential PET-MAD, first guess at the structure, which DFT may not use (12 atoms): 14 s on 4 vCPUs (AMD EPYC).", "r²SCAN single point, 6 runs (12 atoms): from 10 s (168 k-points, light settings) to 24 s (450 k-points) on 4 vCPUs (AMD EPYC), summing to 95 s.", "r²SCAN single point, 3 runs: from 11 s (12 atoms, 500 k-points) to 6.8 min (48 atoms, 5×5×5 k-mesh, spin-polarised) on 16 vCPUs (AMD EPYC), summing to 7.6 min.", "r²SCAN relaxation, 2 runs (6 steps): 12 s (12 atoms, 192 k-points) and 7.1 min (48 atoms, 4×4×4 k-mesh, spin-polarised) on 16 vCPUs (AMD EPYC).", "r²SCAN relaxation (12 atoms, 90 k-points, 8 steps): 22 s on 4 vCPUs (AMD EPYC).", "r²SCAN single point with band energies (12 atoms, 224 k-points, bands at 219 k-points): 12 s on 16 vCPUs (AMD EPYC).", "The learned potential PET-OMat, relaxations of the shaken end members, with the choice of their supercell (48 atoms): 29 s on 4 vCPUs (AMD EPYC).", "icet and the learned potential PET-OMat, search for a special quasirandom structure, and its relaxation to start DFT from (48 atoms): 43 s on 4 vCPUs (AMD EPYC).", "Together these used 6.4 vCPU-hours and 13 s of an H100.", "Its runs, timed or not, include those on its pure end members."]}}